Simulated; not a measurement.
{"formula": "BP", "space_group": "F-43m", "property": "relaxed structure and ground state", "method": {"name": "PBE+D3", "program": "dft", "in_general": "The crystal is relaxed with density functional theory in a plane-wave PAW code, using PBE+D3, with spin. That is PBE, a GGA functional, with the D3(BJ) correction for dispersion forces. DFT starts from a learned potential's guess (PET-MAD or PET-OMat) where that lies near the starting structure, and from the starting structure too where the guess goes far. A few collinear magnetic orders are tried wherever a moment survives, and the relaxation keeps the starting symmetry unless such an order lowers it. All this is at 0 K, for perfectly ordered crystals, without zero-point energy, spin–orbit coupling or a Hubbard U."}, "values": {"volume_Å3_per_atom": 11.45, "density_g_per_cm3": 3.03, "formation_energy_eV_per_atom": -0.468, "band_gap_eV": 1.21, "least_direct_gap_eV": 3.43, "magnetic_order": "none"}, "structure": {"cell": {"a": 4.508}, "sites": [["B", "4a", 0, 0, 0], ["P", "4c", 0.25, 0.25, 0.25]], "relaxed_in": "PBE+D3", "starting_structure": "a measured one from the Crystallography Open Database", "before_relaxation": {"space_group": "F-43m", "cell": {"a": 4.55}, "sites": [["B", "4a", 0, 0, 0], ["P", "4c", 0.25, 0.25, 0.25]]}}, "measured": ["Measured at an unlisted temperature: a = 4.538 Å (Wyckoff, Crystal Structures, volume 1, 1963; COD 9008835). The relaxed volume is 2.0% smaller.", "The calculation began from the structure of COD 1541726 (Nature (London) 179, 1075, 1957)."], "notes_on_the_results": {"notes": ["Relaxed BP: space group F-43m, 2 atoms in the primitive cell, 11.45 Å³ per atom, 3.03 g/cm³", "Neighbours: B has 4 P at 1.95 Å. P has 4 B at 1.95 Å.", "Formation energy: −0.468 eV per atom, from α-rhombohedral B (space group R-3m) and black P (space group Cmce; measured enthalpies start from red P or else from white P, which lies higher).", "Magnetism: no moments survive from a start with parallel spins.", "Band gap (PBE+D3): 1.21 eV, indirect, from Γ to a point near k = (0.83, 0, 0). The least direct gap is 3.43 eV, at Γ. Here k is in the reciprocal axes of the conventional cell."]}, "run_times": {"this_calculation": ["PBE+D3 single point, 2 runs (2 atoms): 1 s (7×7×7 k-mesh, spin-polarised) and 1 s (12×12×12 k-mesh) on 4 vCPUs (Intel Xeon).", "PBE+D3 relaxation (2 atoms, 7×7×7 k-mesh, 5 steps): 2 s on 4 vCPUs (Intel Xeon).", "PBE+D3 single point with band energies, 2 runs (2 atoms, 7×7×7 k-mesh): 1 s (bands at 97 k-points) and 1 s (bands at 13 k-points) on 4 vCPUs (Intel Xeon).", "s-dftd3, D3 dispersion energies at several volumes (2 atoms): 1 s on 4 vCPUs (AMD EPYC).", "Together these used 28 vCPU-seconds."]}}